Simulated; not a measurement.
{"formula": "Ag2CO3", "space_group": "P2_1/m", "property": "point defect", "of": {"defect": "interstitial Cu"}, "method": {"name": "DD-RSH-CAM supercell at one k-point, with the atoms held where r²SCAN left them after a search in PBEsol, and corrected for its size", "program": "VASP 6.6.1, with our DFT code for the band gap and the permittivities, and pydefect 0.10.1 for the correction", "known_error": "Only four levels of V to Ni in semiconductors were checked, which were 0.5 eV from measured ones on average and up to 1.2."}, "notes": ["Charges from +3 to −1 were calculated, in a supercell of 72 atoms whose images lie 9.8 Å apart. There, at one mean-value k-point, away from Γ, VASP relaxed ten defect structures with PBEsol, and then, with r²SCAN, the best at each charge that the defect held. A relaxation stops, often at its first step in the second functional, once it is predicted to gain under 4 meV more in the first or 8 meV in the second, and that gain is counted. One that runs out of steps may have up to 50 meV left. The size correction (after Kumagai and Oba) uses a static permittivity taken as 8.9 to 16.7 by axis. In our DFT code's perturbation theory with r²SCAN a polar vibration is too near zero in frequency to fix the permittivity, and that vibration is taken as real and very soft.", "Only its likeliest places were calculated, so a lower one may have been missed. Only the nearest neighbours are listed, so longer bonds may be left out.", "In our tests on nine oxides of Zn, Cd or main-group metals, DD-RSH-CAM's gap was always wider than the measured one, by 0.7 eV on average. So this gap may be too wide, and levels may lie nearer one edge or both than is given.", "The remaining notes are on the crystal's structure and ground state.", "r²SCAN puts Cu's and Ag's filled d levels too high, so such a compound's gap is typically 0.8 to 1.5 eV too narrow, and can close."], "caution": "Some of these results are doubtful; see the notes after them.", "structure": {"cell": {"a": 3.182, "b": 9.643, "c": 4.901, "beta": 93.57}, "sites": [["Ag", "4f", 0.2359, 0.0716, 0.2007], ["C", "2e", 0.7958, 0.25, 0.715], ["O", "2e", 0.9721, 0.25, 0.9607], ["O", "4f", 0.2915, 0.6348, 0.4066]], "relaxed_in": "r²SCAN", "starting_structure": "a measured one from the Crystallography Open Database"}, "values": {"host_band_gap_eV": 3.06, "stable_charges": [1, -1], "transition_levels": [{"charges": "+1/-1", "above_valence_band_eV": 2.4, "below_conduction_band_eV": 0.66}]}, "ground_state": {"method": "r²SCAN", "program": "our DFT code", "energy_above_hull_meV_per_atom": 0, "magnetic_order": "none"}, "notes_on_the_results": {"notes": ["VASP then ran DD-RSH-CAM on two of the defect's structures and on the perfect cell, with the atoms held. Those are the states that were stable in r²SCAN or might become so, with any other spin that lay lowest in PBEsol but that neither of the two could hold, and the hybrid hasn't tested any other charge. The valence-band top is the perfect cell's highest level, moved by r²SCAN's step from its k-point to the true top, and the gap of 3.1 eV is DD-RSH-CAM's by our DFT code. DD-RSH-CAM's share of exact exchange falls from 100% at short range to 24% at long range, which is the inverse of the crystal's electronic permittivity, and is half way between at 0.3 Å.", "As the Fermi level rises through the gap, the defect's charge goes from +1 to −1. (+1/−1) lies 2.40 eV above the valence-band top and 0.66 eV below the conduction-band bottom. It takes more than one electron at once (negative U), and there the charge 0 lies 0.59 eV higher by a hydrogen-like estimate.", "Counting from the valence-band top, the study from r²SCAN's energies, in HSE06's gap of 1.9 eV, has (+1/−1) at 1.51 eV. That puts (+1/−1) 0.37 eV below HSE06's conduction-band bottom.", "At a charge of +1, it has 2 O at 1.82 Å, and 2 Ag atoms have moved 0.8 Å away from it. At a charge of −1, it has 3 O at 2.10 to 2.15 Å, 3 Ag at 2.47 to 2.52 Å and 1 C at 2.47 Å, and 3 O atoms have moved 0.8 to 1.0 Å off their sites.", "At a charge of −1, DD-RSH-CAM leaves a force of 0.7 eV/Å, net of any in the perfect cell, on an atom, so that state might gain up to some tenths of an eV by relaxing.", "At a charge of −1 at least one starting structure didn't settle, or rearranged the whole cell, and is left out. Where Cu has a partly filled d or f shell, its levels are less sure, since its structures and spins come from semilocal functionals, and a hybrid too can misplace such a shell."]}, "run_times": {"this_property": ["Our DFT code, r²SCAN DFPT permittivity and Born charges with their ground state (12 atoms, 96 k-points, further k-points of its own for the field's response): 2.6 min on 4 vCPUs (Intel Xeon Platinum 8259CL).", "Our DFT code, RPA@r²SCAN dielectric matrix at one q-point with its ground state (12 atoms, 4 k-points, 626 empty bands, 150 eV screening cutoff): 17 s on 16 vCPUs (AMD EPYC).", "Our DFT code, DD-RSH-CAM single point (12 atoms, 108 k-points): 67 s on 16 vCPUs (Intel Xeon).", "Our DFT code, DD-RSH-CAM's screened stand-in single point with band energies (12 atoms, 108 k-points, bands at 5 k-points): 75 s on 16 vCPUs (AMD EPYC).", "Our DFT code, r²SCAN single point (12 atoms, 56 k-points): 8 s on 4 vCPUs (Intel Xeon 6975P-C).", "Our DFT code, HSE06 single point with band energies (12 atoms, 108 k-points, bands at 5 k-points): 65 s on 16 vCPUs (AMD EPYC).", "Our DFT code, r²SCAN single point with band energies (12 atoms, 135 k-points, bands at 4 k-points): 7 s on 4 vCPUs (Intel Xeon).", "Our DFT code, r²SCAN DFPT Γ-point phonons, permittivity and Born charges with their ground state (12 atoms, 96 k-points, further k-points of its own for the field's response): 5.8 min on 4 vCPUs (Intel Xeon Platinum 8375C).", "Our DFT code, r²SCAN DFPT Γ-point phonons with their ground state (12 atoms, 432 k-points): 5 s on one H100 GPU.", "pydefect, finite-size charge corrections, 13 runs: 2 to 3 s each on 4 vCPUs (AMD EPYC), summing to 30 s.", "Its runs, timed or not, include those on the perfect crystal, and the semilocal search for the defect's structures."]}}